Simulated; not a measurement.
{"formula": "Ca5AgZn4", "space_group": "P4/mmm", "property": "Bader charges", "method": {"name": "r²SCAN, with Bader's analysis of the density", "program": "our DFT code", "known_error": "In our tests on over 100 crystals, our DFT code's and VASP's mean charges of an element differed by 0.01 e in the median, and by about 0.3 e at most, in perchlorates, where our DFT code's match a calculation with all the electrons."}, "notes": ["A Bader charge is not an oxidation state: in a salt it's usually smaller, and in an alloy it also counts how the atoms share the space.", "Our own script averages the atoms' charges, and gives any maximum of the density on a bond between two like atoms of a non-metal or metalloid to those atoms.", "Electrons between the atoms, as in an electride, count as an atom's unless the density has a maximum there."], "values": {"mean_charges_e": {"Ca": 1.3, "Ag": -1.33, "Zn": -1.29}, "mean_basin_volumes_Å3": {"Ca": 15.4, "Ag": 35.2, "Zn": 33.3}}, "structure": {"cell": {"a": 3.658, "c": 18.327}, "sites": [["Ca", "1a", 0, 0, 0], ["Ca", "2g", 0, 0, 0.1987], ["Ca", "2g", 0, 0, 0.3975], ["Ag", "1d", 0.5, 0.5, 0.5], ["Zn", "2h", 0.5, 0.5, 0.0995], ["Zn", "2h", 0.5, 0.5, 0.2975]], "relaxed_in": "r²SCAN", "starting_structure": "a calculated one from the Alexandria database"}, "ground_state": {"method": "r²SCAN", "program": "our DFT code", "energy_above_hull_meV_per_atom": 30, "magnetic_order": "none"}, "run_times": {"this_property": ["Our DFT code, r²SCAN single point with Bader charges (10 atoms, 392 k-points): 29 s on 4 vCPUs (AMD EPYC)."]}}